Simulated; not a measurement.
{"formula": "HfMn2Ge2", "space_group": "I4/mmm", "property": "plasma frequency and Fermi velocity", "method": {"name": "r²SCAN", "program": "The DFT code and BoltzTraP2 26.3.1", "known_error": "In our tests on 28 metals, its plasma frequencies missed the measured ones by 13% in the median and were mostly too high, most of all in the magnets Fe and FeSn, at 1.7 and 2.6 times the measured."}, "notes": ["BoltzTraP2 interpolated the bands from 556 irreducible k-points. The sums over the Fermi surface are at 300 K, without spin–orbit coupling. The plasma frequency is Drude's, unscreened. All electrons are taken to have one mean free path λ, which isn't calculated. Correlations that make electrons heavier are left out.", "These are the figures of the magnetic order that is given, and can change much with that order.", "The remaining notes are on the crystal's structure and ground state.", "r²SCAN can give a metal moments that are too large, or that the real one lacks, and can choose the wrong order."], "structure": {"cell": {"a": 3.753, "c": 10.94}, "sites": [["Hf", "2a", 0, 0, 0], ["Mn", "4d", 0, 0.5, 0.25], ["Ge", "4e", 0, 0, 0.3901]], "relaxed_in": "r²SCAN", "starting_structure": "a calculated one from the Open Quantum Materials Database"}, "values": {"plasma_frequency_eV": 4.23, "rms_fermi_velocity_1e5_m_per_s": 4.85, "resistivity_times_mean_free_path_1e-16_ohm_m2": 14.6, "lowest_plasma_frequency_eV": 3.83, "highest_plasma_frequency_eV": 4.94, "resistivity_times_mean_free_path_along_best_axis_1e-16_ohm_m2": 12.2, "resistivity_times_mean_free_path_along_worst_axis_1e-16_ohm_m2": 16.3, "spin_polarisation_of_current_percent": 28}, "ground_state": {"method": "r²SCAN", "program": "dft", "energy_above_hull_meV_per_atom": 110, "magnetic_order": "ferromagnetic"}, "notes_on_the_results": {"notes": ["The plasma frequency is 3.83 eV in the ab plane and 4.94 along c, with a root mean square of 4.23.", "The resistivity times λ is 16.3 × 10⁻¹⁶ Ω m² in the ab plane and 12.2 along c, with a harmonic mean of 14.6.", "The mean plasma frequency is 3.39 eV for the majority spin and 2.53 eV for the minority spin, which add in squares. In these sums the two spins have 0.24 and 0.21 states per eV and atom, with root-mean-square velocities of 5.36 and 4.22 × 10⁵ m/s. With one relaxation time, the current's spin polarisation is 28%, in favour of the majority spin."]}, "run_times": {"this_property": ["r²SCAN single point with band energies (5 atoms, 1,600 k-points, bands at 89 k-points, spin-polarised): 40 s on 4 vCPUs (Intel Xeon).", "r²SCAN single point with band energies, 4 runs (5 atoms, 1,600 k-points, spin-polarised): from 9 s (bands at 556 k-points) to 21 s (bands at 244 k-points) on 16 vCPUs, summing to 58 s.", "BoltzTraP2, band interpolation and Boltzmann transport, 3 runs (5 atoms, 8 bands): from 9 s (89 irreducible k-points) to 10 s (244 irreducible k-points) on 4 vCPUs (Intel Xeon), summing to 28 s.", "Together these used 20 vCPU-minutes."]}}